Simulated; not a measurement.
{"formula": "Rb2LiVBr6", "space_group": "C2/m", "property": "magnetocrystalline anisotropy and orbital moments", "method": {"name": "r²SCAN with spin–orbit coupling, in the projected form, by second variation", "program": "dft", "known_error": "Our tests hardly cover such a crystal, and so don't give its error. r²SCAN has no unique form for spins that can tilt. On 60 random magnets with small cells, in the DFT code but with older PAW data and coarser k-meshes, the spin–orbit part in its multicollinear form, which we trust less, differed from the projected form's by a median of 21%, and had the other sign for 6. In the projected form, second variation came within 10% of self-consistent runs for 56 of the 58 of those that had both."}, "notes": ["These values belong to the calculated collinear order, which may well not be the real one, and another order would have others.", "Spin–orbit coupling is added to the collinear state by second variation. In r²SCAN the spin moments within atomic spheres are V ±1.81 μB. This calculation leaves out the U, so its moments and gap differ from the ground state's. Without spin–orbit coupling, and on a rough k-mesh, the gap is about 1.0 eV.", "The remaining notes are on the crystal's structure and ground state.", "In our tests on five chlorides and bromides, the gap in r²SCAN with a U was up to 1.5 eV too narrow.", "r²SCAN+U+rVV10 can choose the wrong magnetic order, or give one to a crystal that really has none.", "With a U, an order of the d orbitals can distort a crystal far more than it really does."], "caution": "Some of these results are doubtful; see the notes after them.", "values": {"anisotropy_constant_MJ_per_m3": 0.031, "anisotropy_energy_meV_per_magnetic_atom": 0.057, "easy_axis": "[0 1 −0.06]", "hard_axis": "[1 −0.02 −0.23]", "direction_is_clear_of_the_known_error": null, "orbital_moments_μB": {"spins along [0 1 −0.06]": {"V": -0.027}, "spins along [0.09 0.05 1]": {"V": -0.034}}}, "structure": {"cell": {"a": 12.657, "b": 7.33, "c": 6.323, "beta": 94.07}, "sites": [["Rb", "4i", 0.3307, 0, 0.2603], ["Li", "2a", 0, 0, 0], ["V", "2c", 0, 0, 0.5], ["Br", "4i", 0.1646, 0, 0.7613], ["Br", "8j", 0.0812, 0.2452, 0.2766]], "relaxed_in": "r²SCAN+U+rVV10 (U = 1 eV on V)", "starting_structure": "a calculated one, made by putting other elements into a structure from the Materials Project or the Crystallography Open Database and relaxing it with the learned potential PET-OMat"}, "ground_state": {"method": "r²SCAN+U+rVV10", "program": "dft", "energy_above_hull_meV_per_atom": 0, "magnetic_order": "antiferromagnetic"}, "notes_on_the_results": {"notes": ["In the calculated order, spins are opposed in all of the V–V pairs at 6.32 Å and in half at 7.31 Å. The real crystal's pattern can be another.", "These values may be far off, even in sign, since it is an insulator whose V has 2 of one spin's d orbitals, and none of the other's, over 80% full.", "The easiest direction comes out as [0 1 −0.06]. Spins along [0.09 0.05 1] cost 0.057 meV per magnetic atom more, and along [1 −0.02 −0.23], the hardest, 0.413. The barrier between the first two is K = 0.0313 MJ/m³. In our tests on insulators semilocal functionals have missed by as much as this K, so which direction is easiest is in some doubt.", "In meV per magnetic atom, the energy along [0.09 0.05 1] less that along [0 1 −0.06] is made of +0.056 from spin–orbit coupling in second variation and +0.001 from the dipolar fields between the atoms (without a sample's shape). Half the change in each element's spin–orbit energy is Rb +0.000, Li +0.000, V −0.010, Br +0.060. That splits what two elements cause together equally between them, and would add up to the first part if second order were exact.", "Orbital moments are means over a site's atoms, projected on orthogonalised (Löwdin) atomic orbitals, in second variation, and positive where parallel to the atom's spin.", "The dipolar part is summed over the spin density of the run without spin–orbit coupling. It leaves out each atom's field on itself, taking an atom to be all the points that lie nearest to it.", "In its projected form, r²SCAN sees the spin density only along the direction that is being tested, so a tilt of the spins away from that direction has no exchange field.", "The finest k-mesh has 144 points, with a smearing of 0.05 eV. The directions are compared by their free energies at that smearing. The PAW data and the cutoff, of 429 eV, are the defaults of the DFT code.", "The anisotropy is for 0 K, and includes the dipolar energy. We haven't tested the orbital moments against measurements. The anisotropy belongs to the distorted crystal, and can be quite different in space group P-3m1, with which the relaxation began.", "The remaining notes are on the crystal's structure and ground state.", "The crystal's relaxation began in space group P-3m1 with 10 atoms in the primitive cell, and didn't keep that symmetry."]}, "run_times": {"this_property": ["r²SCAN single point (20 atoms, 18 k-points, spin-polarised): 41 s on 8 vCPUs (Intel Xeon).", "NumPy and SciPy, dipolar sum over the spin density: 17 s on 8 vCPUs (Intel Xeon).", "r²SCAN single point with force-theorem magnetic anisotropy, continued from the converged state, 2 runs (20 atoms, 18 k-points, spin-polarised): 69 s and 3.8 min (144-point k-mesh for the non-self-consistent bands) on 8 vCPUs (Intel Xeon).", "Together these used 47 vCPU-minutes."]}}